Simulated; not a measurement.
{"series": "RuH2(PF3)2* → RuH(PF3)2* + H*, on the clean faces of conductors", "what_changes": "the face", "about": "These values are gathered from the members' own records, and the series may have further members that aren't given here. A pair of members is compared in the methods that have both. The methods disagree on it if two put it in opposite orders, each by more than any stated margin, and it's otherwise too close to tell if one is within that margin. Signs are counted likewise. A percentage is null where the mean size is within the margin. Agreement between methods doesn't show that they're right.", "quantities": [{"quantity": "the reaction's energy, in eV", "methods_and_checks": ["Plane-wave PAW DFT. rev-vdW-DF2 made the structures and vibrations, from starts that learned potentials proposed, and r²SCAN+rVV10, optB88-vdW and RPBE are single points on those structures. optB88-vdW is close kin to rev-vdW-DF2, so their agreement shows little, and RPBE has no dispersion, so it binds large fragments too weakly. A star marks what is adsorbed. Each fragment is alone in its cell on a clean face, where a film that grows is crowded and rough. Energies are electronic, with no zero-point energy unless they say so. Against 9 binding energies of H, O and small molecules on Ru, Rh and Ir, derived from measurements, the mean absolute error was 0.33 eV (29% of the mean size) in rev-vdW-DF2, 0.49 (43%) in r²SCAN+rVV10, 0.33 (29%) in optB88-vdW and 0.29 (25%) in RPBE. In rev-vdW-DF2, all of them were too strong. RPBE's error is mostly that of NH₃ and two alkanes, which it binds too weakly or not at all. In rev-vdW-DF2, 7 differences between them of over 0.2 eV (0.61 on average) were 25% off, and 100% had the right sign. So rev-vdW-DF2 missed our pass mark (0.2 eV and 25%, with differences under 50% off and 85% right in sign). Trends between faces are barely tested. No measured case had a halogen, a precursor or a large ligand, or was on Mo or a compound. In all 26 whole reactions that were checked against tabulated enthalpies (of metal halides, carbonyls and RuO₄), all four methods put the way from the gaseous precursor to the film too far uphill, by a mean 1.6 to 1.9 eV a molecule (47% to 57% of the mean size). Their spread doesn't show this error, and how it's shared among the steps is unknown."], "members": [{"member": "CsCl-type RuSi(110)", "rev-vdW-DF2": 0.11, "r²SCAN+rVV10": 0.13, "optB88-vdW": 0.1, "RPBE": 0.17}, {"member": "Ru(0001)", "note": "RuH2(PF3)2* has a ligand that touches its Ru only by another atom than the usual P, which is 3.42 Å away. RuH(PF3)2* has a ligand that touches its Ru only by another atom than the usual P, which is 3.49 Å away. RuH(PF3)2* is 0.12 eV higher in rev-vdW-DF2 in the lowest pose found with no bond past the usual limit.", "r²SCAN+rVV10": -0.05, "optB88-vdW": -0.01, "RPBE": -0.06}, {"member": "RuAl(100)", "rev-vdW-DF2": 0.63, "r²SCAN+rVV10": 0.91, "optB88-vdW": 0.54, "RPBE": 0.59}, {"member": "RuAl(110)", "note": "RuH2(PF3)2* has a ligand that touches its Ru only by another atom than the usual P, which is 3.58 Å away. RuH2(PF3)2* is 0.13 eV higher in rev-vdW-DF2 in the lowest pose found with no bond past the usual limit.", "rev-vdW-DF2": -0.05, "r²SCAN+rVV10": -0.2, "optB88-vdW": 0.01, "RPBE": -0.05}]}, {"quantity": "the barrier, as the rise from the reactants to the highest of them, the top and the products, in eV", "methods_and_checks": ["Plane-wave PAW DFT. rev-vdW-DF2 made the structures and vibrations, from starts that learned potentials proposed, and r²SCAN+rVV10, optB88-vdW and RPBE are single points on those structures. optB88-vdW is close kin to rev-vdW-DF2, so their agreement shows little, and RPBE has no dispersion, so it binds large fragments too weakly. A star marks what is adsorbed. Each fragment is alone in its cell on a clean face, where a film that grows is crowded and rough. Energies are electronic, with no zero-point energy unless they say so. Against 15 barriers of small molecules on Ru, Rh, Ir and NiAl, derived from measurements (three are those of functionals that match molecular beams, one of them RPBE), the mean absolute error was 0.41 eV (46% of the mean size) in rev-vdW-DF2, 0.50 (55%) in r²SCAN+rVV10, 0.35 (39%) in optB88-vdW and 0.16 (18%) in RPBE. On average rev-vdW-DF2 put the 7 from the gas 0.56 eV (77%) too low, the 5 splittings on the surface 0.29 eV (31%) too low and the 3 recombinations 0.28 eV (22%) too high. In rev-vdW-DF2, 29 differences between them of over 0.2 eV (0.87 on average) were 58% off, and 86% had the right sign. So rev-vdW-DF2 missed our pass mark (0.2 eV and 25%, with differences under 50% off and 85% right in sign). RPBE met it. Trends between faces are barely tested. No measured case had a halogen, a precursor or a large ligand, or was on Mo or a silicide. In all 26 whole reactions that were checked against tabulated enthalpies (of metal halides, carbonyls and RuO₄), all four methods put the way from the gaseous precursor to the film too far uphill, by a mean 1.6 to 1.9 eV a molecule (47% to 57% of the mean size). Their spread doesn't show this error, and how it's shared among the steps is unknown."], "members": [{"member": "CsCl-type RuSi(110)", "rev-vdW-DF2": 0.37, "r²SCAN+rVV10": 0.4, "optB88-vdW": 0.36, "RPBE": 0.36}, {"member": "Ru(0001)", "note": "RuH2(PF3)2* has a ligand that touches its Ru only by another atom than the usual P, which is 3.42 Å away. RuH(PF3)2* has a ligand that touches its Ru only by another atom than the usual P, which is 3.49 Å away. RuH(PF3)2* is 0.12 eV higher in rev-vdW-DF2 in the lowest pose found with no bond past the usual limit.", "rev-vdW-DF2": 0.15, "r²SCAN+rVV10": 0.16, "optB88-vdW": 0.18, "RPBE": 0.13}, {"member": "RuAl(100)", "rev-vdW-DF2": 1.31, "r²SCAN+rVV10": 1.38, "optB88-vdW": 1.36, "RPBE": 1.38}, {"member": "RuAl(110)", "note": "RuH2(PF3)2* has a ligand that touches its Ru only by another atom than the usual P, which is 3.58 Å away. RuH2(PF3)2* is 0.13 eV higher in rev-vdW-DF2 in the lowest pose found with no bond past the usual limit.", "rev-vdW-DF2": 0.3, "r²SCAN+rVV10": 0.22, "optB88-vdW": 0.38, "RPBE": 0.21}], "agreement": {"margin": 0.05, "all methods but RPBE": {"on_each_member's_sign": {"agree": 4, "disagree": 0}, "on_each_pair's_order": {"agree": 5, "disagree": 0, "too_close_to_tell": 1}}, "all methods": {"on_each_member's_sign": {"agree": 4, "disagree": 0}, "on_each_pair's_order": {"agree": 5, "disagree": 0, "too_close_to_tell": 1}}, "r²SCAN+rVV10 against rev-vdW-DF2": {"on_each_member's_sign": {"agree": 4, "disagree": 0}, "on_each_pair's_order": {"agree": 6, "disagree": 0}, "mean_difference": 0.0075, "mean_absolute_difference_as_percent_of_the_mean_size": 8.9, "mean_absolute_difference_in_changes_between_members_as_percent_of_their_mean_size": 13.2}, "optB88-vdW against rev-vdW-DF2": {"on_each_member's_sign": {"agree": 4, "disagree": 0}, "on_each_pair's_order": {"agree": 5, "disagree": 0, "too_close_to_tell": 1}, "mean_difference": 0.0375, "mean_absolute_difference_as_percent_of_the_mean_size": 8.0, "mean_absolute_difference_in_changes_between_members_as_percent_of_their_mean_size": 8.2}, "RPBE against rev-vdW-DF2": {"on_each_member's_sign": {"agree": 4, "disagree": 0}, "on_each_pair's_order": {"agree": 6, "disagree": 0}, "mean_difference": -0.0125, "mean_absolute_difference_as_percent_of_the_mean_size": 8.9, "mean_absolute_difference_in_changes_between_members_as_percent_of_their_mean_size": 13.8}}}]}